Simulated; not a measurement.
{"formula": "Ni3BAs", "space_group": "C2/m", "property": "optical response and colour of a metal", "method": {"name": "r²SCAN", "program": "dft", "known_error": "In our tests on 21 metals, its reflectance near 633 nm missed the measured one by 4 percentage points in the median, but by 19 to 28 in copper, TiN and AuAl₂, and in an earlier test by 38 in VN."}, "notes": ["The spectrum is that of independent particles, without local fields or spin–orbit coupling. The free electrons' damping isn't calculated, but taken as 0.1 eV. The transitions between bands are smeared by 0.1 eV, and their lifetimes, which would smooth peaks and dips, are left out.", "A reflectance is a flat surface's at normal incidence, and the colour is that of its mirror reflection in daylight. They and ε are means over polarisations. The film is free-standing and has that mean ε, and the sunlight is AM1.5G. The sphere is far smaller than the wavelength, and a value for a range is a mean over photon energy.", "The lowest plasmon is taken as the first energy at which ε₁ rises through zero with an ε₂ under 2, or under 5 if that zero is sharp. The strongest peak of energy loss can lie far higher. Over 8 eV ε₁ often grazes zero, so the plasmon can be many eV wide, and another zero could have counted. Its energy hasn't been tested against measurement."], "values": {"unscreened_plasma_energy_of_free_electrons_eV": 3.53, "least_unscreened_plasma_energy_over_polarisations_eV": 3.1, "polarisation_of_plasmon_and_onset": "in the direction in which the crystal conducts best", "lowest_plasmon_eV": 20.52, "interband_onset_eV": null, "reflectance_percent": {"450 nm": 49, "550 nm": 55, "633 nm": 57, "650 nm": 57}, "permittivity_at_633_nm": {"ε1": -1.7, "ε2": 22}, "interband_ε2": {"0.5 eV": 62, "0.75 eV": 52, "1 eV": 45, "1.25 eV": 34, "1.5 eV": 26, "2 eV": 21, "3 eV": 12, "5 eV": 9.2}, "plasmonic_quality_−ε1/ε2_at_633_nm": 0.08, "colour_CIELAB": {"L*": 79, "a*": 0, "b*": 5, "C*": 6}, "sunlight_absorbed_by_an_opaque_piece_percent": 41, "daylight_through_a_10_nm_film_percent": 24, "width_of_hyperbolic_range_eV": 0.0, "absorption_of_a_small_sphere_in_water_um2_per_um3": {"400 to 700 nm": 16, "700 to 1350 nm": 4.7}, "mean_interband_ε2_from_800_to_2500_nm": 43}, "structure": {"cell": {"a": 12.136, "b": 3.067, "c": 5.988, "beta": 103.55}, "sites": [["Ni", "4i", 0.1026, 0, 0.1103], ["Ni", "4i", 0.2262, 0, 0.7697], ["Ni", "4i", 0.3914, 0, 0.5427], ["B", "4i", 0.2171, 0, 0.4171], ["As", "4i", 0.433, 0, 0.1843]], "relaxed_in": "r²SCAN", "starting_structure": "a calculated one from the Alexandria database"}, "ground_state": {"method": "r²SCAN", "program": "dft", "energy_above_hull_meV_per_atom": 67, "magnetic_order": "none"}, "notes_on_the_results": {"notes": ["The free electrons' plasma energy is 3.53 eV (4.2 at 36° from c, 3.2 at 50° from a and 3.1 along b). The plasmon is given for light polarised in the direction in which the crystal conducts best. That polarisation's ε₁ first rises through zero at 2.42 eV, but with an ε₂ of 14 that is too damped to count as a plasmon. The lowest zero that is sharp, or has little loss, is the plasmon at 20.52 eV.", "For light polarised in the direction in which the crystal conducts best, the ε₂ of the transitions between bands is already over 1 at 0.3 eV, the lowest energy that is looked at, so no onset is given. A clear window, in which it stays under 1 just above the plasmon, is looked for only where the plasmon lies under 5 eV.", "The absorption of a small sphere of it in water has no strong, clear peak between 0.5 and 5 eV, but rises to 52 μm² per μm³ by 5 eV. The sphere's plasmon needs ε₁ near −3.5 and a small ε₂.", "From 2.91 eV to 5.96 eV, ε₁ is negative for one polarisation and positive for another, and that is the widest of several such stretches. But to count as hyperbolic it has to be larger in size than ε₂ in both, and no such range is 0.05 eV wide. Within that stretch it comes nearest at 4.56 eV, where ε is −1.4 + 9.2i at 48° from c and 0.90 + 9.6i at 35° from a."]}, "run_times": {"this_property": ["r²SCAN single point with independent-particle optics (10 atoms, 588 k-points, 140 bands, k·p interpolation between the k-points): 51 s on 16 vCPUs (AMD EPYC)."]}}